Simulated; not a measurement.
{"formula": "C6H5Ag2ClO5S", "space_group": "P2_1/c", "property": "electric field gradients and quadrupole couplings", "method": {"name": "r²SCAN+rVV10", "program": "dft", "known_error": "In our tests on 74 crystals, 83 quadrupole couplings of various elements lay typically 10% from the measured ones, and within 25% four times in five, though small ones can be far off."}, "notes": ["The gradients are for atoms at rest. Vzz is the tensor's principal value of largest size. A coupling is the size of eQVzz/h, for the isotope's tabulated quadrupole moment Q (Stone, IAEA, INDC(NDS)-0833, 2021). A site's number counts its element's sites in the structure's order.", "Our tests had no ²H. Where water or a CH₃, NH₃ or NH₄ group turns, a measured coupling is an average, and can be far smaller.", "The remaining notes are on the crystal's structure and ground state.", "r²SCAN+rVV10 puts Cu's and Ag's filled d levels too high, so such a compound's gap is typically 0.6 to 1.1 eV too narrow, and can close."], "caution": "Some of these results are doubtful; see the notes after them.", "values": {"sites": {"Ag1": {"Vzz_1e21_V_per_m2": 4.32, "asymmetry": 0.3}, "Ag2": {"Vzz_1e21_V_per_m2": -16.4, "asymmetry": 0.25}, "H1": {"Vzz_1e21_V_per_m2": 2.77, "asymmetry": 0.07, "isotope": "2H", "quadrupole_coupling_size_MHz": 0.192, "highest_NQR_line_MHz": 0.147}, "H2": {"Vzz_1e21_V_per_m2": 2.79, "asymmetry": 0.1, "isotope": "2H", "quadrupole_coupling_size_MHz": 0.193, "highest_NQR_line_MHz": 0.149}, "H3": {"Vzz_1e21_V_per_m2": 2.76, "asymmetry": 0.05, "isotope": "2H", "quadrupole_coupling_size_MHz": 0.191, "highest_NQR_line_MHz": 0.146}, "H4": {"Vzz_1e21_V_per_m2": 3.52, "asymmetry": 0.12, "isotope": "2H", "quadrupole_coupling_size_MHz": 0.243, "highest_NQR_line_MHz": 0.19}, "H5": {"Vzz_1e21_V_per_m2": 3.56, "asymmetry": 0.11, "isotope": "2H", "quadrupole_coupling_size_MHz": 0.246, "highest_NQR_line_MHz": 0.192}, "C1": {"Vzz_1e21_V_per_m2": 2.31, "asymmetry": 0.1}, "C2": {"Vzz_1e21_V_per_m2": -2.66, "asymmetry": 0.65}, "C3": {"Vzz_1e21_V_per_m2": 2.92, "asymmetry": 0.14}, "C4": {"Vzz_1e21_V_per_m2": -1.42, "asymmetry": 0.6}, "C5": {"Vzz_1e21_V_per_m2": 3.39, "asymmetry": 0.75}, "C6": {"Vzz_1e21_V_per_m2": 2.97, "asymmetry": 0.41}, "O1": {"Vzz_1e21_V_per_m2": 13.3, "asymmetry": 0.36, "isotope": "17O", "quadrupole_coupling_size_MHz": 8.22, "highest_NQR_line_MHz": 2.41}, "O2": {"Vzz_1e21_V_per_m2": 12.1, "asymmetry": 0.12, "isotope": "17O", "quadrupole_coupling_size_MHz": 7.5, "highest_NQR_line_MHz": 2.24}, "O3": {"Vzz_1e21_V_per_m2": 12.3, "asymmetry": 0.09, "isotope": "17O", "quadrupole_coupling_size_MHz": 7.6, "highest_NQR_line_MHz": 2.28}, "O4": {"Vzz_1e21_V_per_m2": 12.1, "asymmetry": 0.04, "isotope": "17O", "quadrupole_coupling_size_MHz": 7.48, "highest_NQR_line_MHz": 2.24}, "O5": {"Vzz_1e21_V_per_m2": -13.1, "asymmetry": 0.72, "isotope": "17O", "quadrupole_coupling_size_MHz": 8.12, "highest_NQR_line_MHz": 2.25}, "S": {"Vzz_1e21_V_per_m2": 1.42, "asymmetry": 0.95, "isotope": "33S", "quadrupole_coupling_size_MHz": 2.39, "highest_NQR_line_MHz": 1.36}, "Cl": {"Vzz_1e21_V_per_m2": 33.8, "asymmetry": 0.11, "Vzz_axis": "towards a neighbouring C", "isotope": "35Cl", "quadrupole_coupling_size_MHz": 66.8, "highest_NQR_line_MHz": 33.5}}}, "structure": {"cell": {"a": 9.465, "b": 10.874, "c": 9.112, "beta": 100.55}, "sites": [["Ag", "4e", 0.0619, 0.1379, 0.4504], ["Ag", "4e", 0.2568, 0.6166, 0.881], ["H", "4e", -0.0051, 0.1974, 0.1461], ["H", "4e", 0.1358, 0.6608, 0.6115], ["H", "4e", 0.3749, 0.0401, 0.0283], ["H", "4e", 0.4637, 0.7174, 0.3677], ["H", "4e", 0.4528, 0.1553, 0.6107], ["C", "4e", 0.0218, 0.6402, 0.5831], ["C", "4e", 0.0435, 0.0812, 0.8083], ["C", "4e", 0.0524, 0.1632, 0.0614], ["C", "4e", 0.189, 0.0466, 0.8538], ["C", "4e", 0.1961, 0.1272, 0.1001], ["C", "4e", 0.2642, 0.0691, 0.9976], ["O", "4e", 0.0303, 0.5591, 0.8264], ["O", "4e", 0.1983, 0.6361, 0.1702], ["O", "4e", 0.291, 0.0615, 0.6075], ["O", "4e", 0.4238, 0.559, 0.3127], ["O", "4e", 0.4679, 0.7023, 0.9167], ["S", "4e", 0.2826, 0.5275, 0.2287], ["Cl", "4e", 0.2888, 0.1534, 0.2808]], "relaxed_in": "r²SCAN+rVV10", "starting_structure": "a measured one from the Crystallography Open Database"}, "ground_state": {"method": "r²SCAN+rVV10", "program": "dft", "energy_above_hull_meV_per_atom": 281, "magnetic_order": "none"}, "notes_on_the_results": {"notes": ["Among the atoms of Cl, Vzz lies along 2 different directions.", "By Löwdin's projections, Cl's p orbital along the axis of Vzz holds 1.27 electrons, and the two across it 1.92 each on average. These counts move charge from anions to cations, so they compare only between sites with like neighbours, and to about 0.03 electron. In our tests such counts followed large changes of a gradient, but not always those of about 10%.", "Where the asymmetry is near 1, Vzz's sign and axis say little.", "The remaining notes are on the crystal's structure and ground state.", "Its volume ends 7% smaller than in the measured structure from which it began. The calculation leaves out thermal and zero-point expansion."]}, "run_times": {"this_property": ["r²SCAN+rVV10 single point with electric field gradients (80 atoms, 48 k-points): 42 s on 16 vCPUs (AMD EPYC).", "r²SCAN+rVV10 single point (80 atoms, 48 k-points): 69 s on 16 vCPUs (AMD EPYC).", "Together these used 30 vCPU-minutes."]}}